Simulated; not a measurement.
{"material": "amorphous Hf₈₅Lu₉Sr₆ oxynitride with 50% N", "nominal_atomic_percent": {"Hf": 33.78, "Lu": 3.58, "N": 30.13, "O": 30.13, "Sr": 2.38}, "how_its_cells_were_made": "The learned potential PET-MAD-S 1.6 cooled 6 melts of about 101 atoms (starting temperature 4400 to 4500 K) at 97 to 300 K/ps, with its pressure corrected to DFT's, to 45% of their starting temperature, and then to 300 K in a few ps. VASP, in r²SCAN+rVV10 without spin, then relaxed each glass's atoms and volume at 0 K. Springs kept the hot anions from pairing. So fast a quench leaves more disorder than a real glass has, and the composition may really crystallise or unmix.", "cell": "Number 3 of 6. One cell's values scatter about the glass's.", "atoms_in_the_cell": {"Hf": 33, "Lu": 4, "N": 30, "O": 29, "Sr": 2}, "structure": {"method": "A learned potential's quench, last relaxed in r²SCAN+rVV10 by our DFT code.", "cubic_cell_side_angstrom": 10.879, "positions_angstrom": {"Hf": [[2.88, 6.53, 9.64], [3.85, 2.66, 4.8], [10.29, 10.56, 8.49], [8.21, 8.41, 4.21], [5.19, 7.55, 4.49], [6.14, 6.73, 10.04], [2.4, 5.69, 4.29], [8.37, 4.57, 9.61], [2.51, 8.3, 6.37], [6.72, 1.83, 3.73], [5.78, 10.57, 6.0], [10.2, 7.17, 9.75], [3.36, 7.5, 1.74], [9.59, 0.19, 3.09], [0.93, 5.58, 1.06], [10.37, 7.96, 6.47], [7.51, 1.33, 0.44], [2.06, 2.42, 1.58], [3.9, 5.08, 7.07], [6.79, 1.47, 8.3], [4.54, 9.43, 9.3], [4.55, 0.92, 0.51], [9.39, 5.24, 4.38], [6.4, 9.02, 1.78], [8.2, 6.4, 1.63], [0.55, 8.32, 3.34], [3.43, 10.35, 3.66], [0.58, 0.01, 5.66], [9.21, 2.27, 6.28], [9.72, 3.28, 1.76], [10.66, 2.51, 9.75], [7.34, 7.29, 7.08], [0.73, 5.01, 7.27]], "Lu": [[6.57, 3.94, 6.09], [1.11, 9.66, 0.28], [0.85, 2.9, 4.43], [7.8, 9.34, 9.69]], "N": [[7.49, 7.89, 0.41], [3.59, 6.67, 5.72], [5.59, 3.44, 4.15], [0.8, 9.56, 7.22], [0.92, 6.96, 5.29], [0.23, 6.8, 8.0], [8.08, 6.43, 8.86], [8.93, 2.82, 10.74], [7.24, 1.29, 6.14], [8.78, 6.78, 5.69], [9.77, 5.67, 0.29], [5.18, 0.11, 7.95], [10.1, 1.33, 4.8], [8.32, 0.55, 9.29], [6.1, 10.38, 0.1], [4.46, 7.76, 10.81], [2.74, 3.5, 3.13], [6.68, 8.71, 5.61], [7.71, 10.07, 2.97], [10.72, 1.43, 7.48], [2.39, 4.87, 8.45], [6.86, 7.24, 3.1], [2.34, 4.14, 5.75], [0.7, 3.49, 0.41], [1.58, 6.67, 2.63], [10.06, 9.44, 4.71], [1.21, 7.35, 10.72], [8.45, 1.75, 2.3], [4.95, 0.78, 4.42], [4.63, 8.86, 2.92]], "O": [[0.52, 0.6, 10.03], [6.91, 5.14, 0.21], [10.25, 4.13, 8.6], [5.89, 1.78, 1.81], [10.65, 9.75, 1.99], [4.64, 3.16, 6.84], [8.92, 8.94, 7.73], [4.17, 6.2, 3.16], [2.2, 9.15, 2.09], [2.2, 1.17, 5.01], [6.01, 2.11, 10.1], [8.37, 4.62, 2.63], [9.62, 7.11, 3.04], [10.43, 4.06, 5.81], [4.8, 5.78, 8.84], [3.22, 10.61, 10.26], [6.02, 5.94, 6.35], [8.23, 3.6, 4.91], [1.81, 9.47, 4.61], [7.65, 3.38, 7.97], [3.43, 2.51, 0.04], [6.19, 8.32, 8.63], [3.2, 8.22, 8.31], [10.05, 9.16, 10.11], [3.2, 0.72, 2.04], [0.31, 1.76, 2.45], [2.99, 5.54, 0.57], [0.02, 4.49, 3.14], [4.08, 9.32, 5.57]], "Sr": [[4.98, 4.27, 1.77], [3.11, 1.93, 8.52]]}}, "density": {"method": "The volume that VASP's r²SCAN+rVV10 gave after the learned potential's quench.", "known_error": "It was 4% from the measured density (root mean square) in 45 oxide glasses and dense films.", "g_per_cm3": 9.87}, "thermal_conductivity": {"method": "Calculated by the harmonic theory of Allen and Feldman, in r²SCAN+rVV10 without spin, by our plane-wave PAW DFT code. That relaxed the cell's atoms again at its volume, to 0.003 eV/Å, and found its force constants by perturbation theory, at 500 eV and Γ. They were interpolated to 4×4×4 wavevectors, with the long-ranged forces of the Born charges. A mode's diffusivity sums its couplings to the others by the heat flux, and we gave that sum's delta function a Gaussian's standard deviation of 1.1 meV, which is four spacings of the lower half of the modes. The modes have Bose–Einstein statistics, and the structure is frozen at every temperature. Anharmonicity, the long free paths of sound waves, any electrons' heat and a film's interfaces are left out.", "known_error": "It usually reads low, and it failed its check on films. For about 55 bulk oxide glasses at room temperature, it gave a median 0.8 of the measured value, and 0.65 to 1.1 for eight in ten. About a quarter of those were measured as diffusivities, which we multiplied by our own heat capacities. For 19 oxide and nitride films the median was 0.8 too, but that range was 0.5 to 1.6, and it predicted the changes between one laboratory's films no better than assuming none. In–Zn and In–Ga–Zn oxides read 0.45 to 0.75, and no oxide of Hf or Zr could be checked. Other temperatures are nearly unchecked, and the cold values can be much lower still, as Si₃N₄'s was at 100 K.", "at_300_k_w_per_m_k": 0.802, "along_x_y_and_z_at_300_k_w_per_m_k": [0.845, 0.785, 0.776], "by_temperature_w_per_m_k": {"100 K": 0.416, "150 K": 0.556, "200 K": 0.665, "250 K": 0.745, "300 K": 0.802, "400 K": 0.874, "500 K": 0.914, "600 K": 0.938}}, "dielectric_response": {"method": "Perturbation theory in r²SCAN+rVV10 by our DFT code, on a shifted 2×2×2 mesh, with the ions' part from the harmonic modes at Γ. One soft mode can dominate that part in a cell.", "known_error": "These weren't themselves checked against measurements. In 356 oxide cells both constants were a median 2% above those of a method in VASP, whose static constant erred by about 25% against measured oxides. That one was 1.6 to 1.8 times too high for five of nine films with much La or Zr, and only 0.4 to 0.6 of the four highest measured constants, those of Nb₂O₅, SrTa₂O₆, LaLuO₃ and a bismuth borate.", "electronic_dielectric_constant": 5.9, "static_dielectric_constant": 27.8, "mean_born_charges_e": {"Hf": 4.79, "Lu": 3.69, "N": -3.34, "O": -2.7, "Sr": 2.8}}, "notes_on_the_results": {"remarks": ["1 of the 6 melts showed Bragg peaks at first, and ended amorphous only when cooled again, faster."]}, "run_times": ["r²SCAN+rVV10 relaxation, perturbation theory with a field and Allen–Feldman sums in our DFT code (98 atoms): 1,021 s on 16 vCPUs (AMD EPYC)."]}